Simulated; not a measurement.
{"formula": "BiCoSnO5", "space_group": "C2/c", "property": "band gap", "method": {"name": "HSE06, without phonons or spin–orbit coupling, but for the values that name the coupling", "program": "dft", "known_error": "In our tests on 44 magnetic insulators of 3d metals, HSE06 missed the measured gap, mostly an edge of absorption, by 0.7 eV on average, and was usually too wide."}, "notes": ["Whether the gap is direct is judged in the zone of the magnetic cell, which is twice as large as the crystal's primitive cell and folds its bands.", "Excitations within a partly filled d shell can absorb light far below this gap.", "That is with the moments along c, and is only an estimate, since a magnet's band edges may be other states in the two methods.", "The remaining notes are on the crystal's structure and ground state.", "r²SCAN+U can choose the wrong magnetic order, or give one to a crystal that really has none."], "structure": {"cell": {"a": 6.702, "b": 9.389, "c": 7.379, "beta": 113.16}, "sites": [["Bi", "4e", 0, 0.3247, 0.25], ["Co", "4e", 0, 0.6745, 0.25], ["Sn", "4a", 0, 0, 0], ["O", "4e", 0, 0.0862, 0.25], ["O", "8f", 0.1069, 0.2059, 0.6051], ["O", "8f", 0.1794, 0.4519, 0.931]], "relaxed_in": "r²SCAN+U (U = 2.3 eV on Co)", "starting_structure": "a calculated one from the Alexandria database"}, "values": {"band_gap_eV": 2.72, "gap_type": "direct", "least_direct_gap_eV": 2.72, "band_gap_with_spin_orbit_eV": 2.67, "sizes_of_the_largest_moments_within_atomic_spheres_μB": {"Co": 2.9, "O": 0.2}}, "ground_state": {"method": "r²SCAN+U", "program": "dft", "energy_above_hull_meV_per_atom": 133, "band_gap_eV": 1.48, "band_gap_with_spin_orbit_eV": 1.43, "magnetic_order": "antiferromagnetic"}, "notes_on_the_results": {"notes": ["The gap with spin–orbit coupling is HSE06's, less the 0.05 eV that the coupling takes from the gap in r²SCAN+U on this structure."]}, "run_times": {"this_property": ["HSE06 single point with band energies (32 atoms, 3×3×3 k-mesh, bands at 8 k-points, spin-polarised): 1.8 min on 32 vCPUs (AMD EPYC)."]}}